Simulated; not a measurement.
{"formula": "LiMg2ReH6", "space_group": "R-3m", "property": "spin–orbit splittings at the band edges", "method": {"name": "r²SCAN with spin–orbit coupling", "program": "dft", "known_error": "In our tests on 11 semiconductors with no atom heavier than tellurium, r²SCAN's split-off energies were typically 5% under the measured ones (in Carrier and Wei, arXiv:cond-mat/0403409), while its gaps are usually too narrow, and its spin splittings have had only one test against measurement (Sakano et al., arXiv:1205.3005)."}, "notes": ["The bands, and so the gap, were made self-consistent with spin–orbit coupling, with no atom moved.", "The crystal has an inversion, which with time reversal keeps every level twofold, so no band's spins are split.", "Coordinates of k are in the reciprocal axes of the conventional cell.", "The remaining notes are on the crystal's structure and ground state.", "The gap in r²SCAN is typically 20 to 30% too narrow, by our tests.", "With spin–orbit coupling a gap in r²SCAN is usually too narrow, so it needn't be nearer the real one than the gap without."], "values": {"r²SCAN_gap_without_the_coupling_eV": 2.55, "r²SCAN_gap_with_the_coupling_eV": 2.45, "valence_top_at": "zone-boundary point k = (0, 0.5, 1)", "conduction_bottom_at": "near k = (0.24, 0.26, 0.01)", "valence_spin_splitting_meV": 0, "valence_spin_splitting_coefficient_α_eV_Å": 0, "conduction_spin_splitting_meV": 0, "conduction_spin_splitting_coefficient_α_eV_Å": 0}, "structure": {"cell": {"a": 4.76, "c": 29.727}, "sites": [["Li", "6c", 0, 0, 0.0861], ["Mg", "6c", 0, 0, 0.186], ["Mg", "6c", 0, 0, 0.3526], ["Re", "3a", 0, 0, 0], ["Re", "3b", 0, 0, 0.5], ["H", "18h", 0.1619, 0.8381, 0.5377], ["H", "18h", 0.1643, 0.8357, 0.9627]], "relaxed_in": "r²SCAN", "starting_structure": "a calculated one from the Alexandria database"}, "ground_state": {"method": "r²SCAN", "program": "dft", "energy_above_hull_meV_per_atom": 62, "magnetic_order": "none"}, "notes_on_the_results": {"notes": ["Without the coupling, neither edge is a threefold level that lies clear of the other bands, so no split-off energy is given."]}, "run_times": {"this_property": ["r²SCAN+SOC single point with band energies (20 atoms, 50 k-points, with a search for the band edges over many further k-points): 16 s on 16 vCPUs (Intel Xeon)."]}}